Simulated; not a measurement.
{"formula": "CsGdMo2O8", "space_group": "P2/c", "property": "effective masses", "method": {"name": "r²SCAN without spin–orbit coupling or phonons, as the bare bands' conductivity masses, averaged over each edge's carriers at 300 K", "program": "The DFT code and BoltzTraP2 26.3.1", "known_error": "We have no test on magnets or on bands as narrow as its electrons' and holes', whose masses depend strongly on the functional, and whose real carriers often hop as small polarons."}, "notes": ["A carrier's mass is the harmonic mean over directions.", "The distance to the next band is the least at one k-point, among the states within 0.1 eV of the edge.", "Spin–orbit coupling on its heavy atoms can change the masses markedly.", "The moments are held in their order, which a real crystal may have lost at 300 K. Another order, even of nearly the same energy, can halve or double a heavy mass.", "Values are capped at 50 mₑ. A heavier mass is only rough, and the interpolation's noise can make it far too light.", "Coordinates of k are in the reciprocal axes of the conventional cell.", "The remaining notes are on the crystal's structure and ground state.", "In a wide-gap oxide of Ti, V, Nb, Ta, Mo or W, the gap in r²SCAN is typically 0 to 15% below the measured edge of absorption, by our tests.", "r²SCAN can choose the wrong magnetic order, or give one to a crystal that really has none."], "caution": "Some of these results are doubtful; see the notes after them.", "values": {"electron_mass_mₑ": 3.3, "electron_masses_by_direction_mₑ": {"along b": 2.3, "along c": 2.4, "along a": 26}, "electron_density_of_states_mass_mₑ": 3.7, "effective_density_of_conduction_states_at_300_K_per_cm3": 1.8e+20, "conduction_bottom_at": "zone-boundary point k = (0.5, 0, 0)", "distance_to_the_next_conduction_band_of_its_spin_eV": 0.09, "hole_mass_mₑ": 4.0, "hole_masses_by_direction_mₑ": {"along c": 2.0, "along b": 4.2, "normal to the bc plane": "over 50"}, "hole_density_of_states_mass_mₑ": 6.2, "effective_density_of_valence_states_at_300_K_per_cm3": 3.9e+20, "valence_top_at": "Γ", "distance_to_the_next_valence_band_of_its_spin_eV": 0.0}, "structure": {"cell": {"a": 9.663, "b": 5.067, "c": 8.094, "beta": 92.84}, "sites": [["Cs", "2e", 0, 0.0563, 0.25], ["Gd", "2f", 0.5, 0.9986, 0.25], ["Mo", "4g", 0.3044, 0.4792, 0.4881], ["O", "4g", 0.1409, 0.3851, 0.9762], ["O", "4g", 0.3134, 0.2656, 0.6625], ["O", "4g", 0.3138, 0.2624, 0.3162], ["O", "4g", 0.4324, 0.2528, 0.9961]], "relaxed_in": "r²SCAN", "starting_structure": "a calculated one from the Materials Project"}, "ground_state": {"method": "r²SCAN", "program": "dft", "energy_above_hull_meV_per_atom": 0, "magnetic_order": "antiferromagnetic", "kind_of_order_is_decided_in_this_method": false}, "notes_on_the_results": {"notes": ["Holes, whose edge lies at Γ: 2.03 mₑ along c, 4.22 along b and 68 normal to the bc plane, with a harmonic mean of 4.04. Their density-of-states mass, with all bands and valleys, is 6.20 mₑ. At the edge's own wavevector, the next band of its spin lies 0.02 eV lower. Among the states within 0.1 eV of the edge, that vertical distance falls to zero.", "HSE06 puts the valence top at zone-boundary point k = (0.5, 0, 0), so the holes' masses may differ from these.", "The remaining notes are on the crystal's structure and ground state.", "Learned potentials relaxed some other structures of this formula and put them higher, and DFT didn't calculate them, so one may still be lower.", "The magnetic order is undecided, since the lowest states are too close to rank with confidence."]}, "run_times": {"this_property": ["r²SCAN single point with band energies, 5 runs (24 atoms, 96 k-points, spin-polarised): from 62 s (bands at 46 k-points) to 3.5 min (bands at 320 k-points) on 16 vCPUs (AMD EPYC), summing to 12 min.", "BoltzTraP2, band interpolation and Boltzmann transport (24 atoms, 28 bands, 551 irreducible k-points): 11 s on 4 vCPUs (AMD EPYC).", "Together these used 3.2 vCPU-hours."]}}